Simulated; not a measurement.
{"formula": "Rb2MnSe2", "space_group": "Ibam", "property": "magnetocrystalline anisotropy and orbital moments", "method": {"name": "r²SCAN with spin–orbit coupling, in the projected form, by second variation", "program": "dft", "known_error": "On insulators with first-row d³ or high-spin d⁵ ions in our tests, it missed the measured anisotropy by up to 0.35 meV per magnetic atom. On eight of those in the DFT code, second variation missed by up to 0.13 meV, which was half of that crystal's measured value, and gave the wrong sign for one with a tiny anisotropy. r²SCAN has no unique form for spins that can tilt. On 60 random magnets with small cells, in the DFT code but with older PAW data and coarser k-meshes, the spin–orbit part in its multicollinear form, which we trust less, differed from the projected form's by a median of 21%, and had the other sign for 6. In the projected form, second variation came within 10% of self-consistent runs for 56 of the 58 of those that had both."}, "notes": ["These values belong to the calculated collinear order, which may well not be the real one, and another order would have others.", "The anisotropy is for 0 K, and includes the dipolar energy. We haven't tested the orbital moments against measurements.", "The remaining notes are on the crystal's structure and ground state.", "Without a U, the gap in r²SCAN+rVV10 of a compound with moments on an open d shell can be several times too narrow.", "r²SCAN+rVV10 can choose the wrong magnetic order, or give one to a crystal that really has none."], "caution": "Some of these results are doubtful; see the notes after them.", "values": {"anisotropy_constant_MJ_per_m3": 0.01, "anisotropy_energy_meV_per_magnetic_atom": 0.01, "easy_axis": "a", "hard_axis": "c", "direction_is_clear_of_the_known_error": false, "orbital_moments_μB": {"spins along a": {"Mn": 0.016}, "spins along b": {"Mn": 0.016}}}, "structure": {"cell": {"a": 7.274, "b": 13.673, "c": 6.466}, "sites": [["Rb", "8j", 0.1624, 0.3532, 0], ["Mn", "4a", 0, 0, 0.25], ["Se", "8j", 0.1888, 0.1023, 0]], "relaxed_in": "r²SCAN+rVV10", "starting_structure": "a measured one from the Crystallography Open Database"}, "ground_state": {"method": "r²SCAN+rVV10", "program": "dft", "energy_above_hull_meV_per_atom": 0, "magnetic_order": "antiferromagnetic"}, "notes_on_the_results": {"notes": ["In the calculated order, spins are opposed in all of the Mn–Mn pairs at 3.23 Å. The real crystal's pattern can be another.", "Spin–orbit coupling is added to the collinear state by second variation. In r²SCAN the spin moments within atomic spheres are Mn ±4.20 μB. Without spin–orbit coupling, and on a rough k-mesh, the gap is about 2.6 eV.", "The easiest direction comes out as a. Spins along b cost 0.0104 meV per magnetic atom more, and along c, the hardest, 0.1810. The barrier between the first two is K = 0.0104 MJ/m³. K is less than semilocal functionals usually miss by in an insulator, so which direction is easier isn't settled.", "In meV per magnetic atom, the energy along b less that along a is made of +0.0093 from spin–orbit coupling in second variation and +0.0011 from the dipolar fields between the atoms (without a sample's shape). Half the change in each element's spin–orbit energy is Rb +0.0004, Mn +0.0023, Se +0.0068. That splits what two elements cause together equally between them, and would add up to the first part if second order were exact.", "Orbital moments are means over a site's atoms, projected on orthogonalised (Löwdin) atomic orbitals, in second variation, and positive where parallel to the atom's spin.", "The dipolar part is summed over the spin density of the run without spin–orbit coupling. It leaves out each atom's field on itself, taking an atom to be all the points that lie nearest to it. With touching spheres as the atoms, it would be +0.0014 meV per magnetic atom, in place of +0.0011.", "In its projected form, r²SCAN sees the spin density only along the direction that is being tested, so a tilt of the spins away from that direction has no exchange field.", "The finest k-mesh has 256 points, with a smearing of 0.05 eV. The directions are compared by their free energies at that smearing. The PAW data and the cutoff, of 528 eV, are the defaults of the DFT code."]}, "run_times": {"this_property": ["r²SCAN single point (10 atoms, 32 k-points, spin-polarised): 22 s on 4 vCPUs (Intel Xeon).", "NumPy and SciPy, dipolar sum over the spin density: 11 s on 4 vCPUs (Intel Xeon).", "r²SCAN single point with force-theorem magnetic anisotropy, continued from the converged state, 2 runs (10 atoms, 32 k-points, spin-polarised): 65 s and 2.5 min (256-point k-mesh for the non-self-consistent bands) on 4 vCPUs (Intel Xeon).", "Together these used 17 vCPU-minutes."]}}